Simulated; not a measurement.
{"series": "Cr adatoms at steps of Ti", "what_changes": "the step", "about": "These values are gathered from the members' own records, and the series may have further members that aren't given here. A pair of members is compared in the methods that have both. The methods disagree on it if two put it in opposite orders, each by more than any stated margin, and it's otherwise too close to tell if one is within that margin. Signs are counted likewise. A percentage is null where the mean size is within the margin. Agreement between methods doesn't show that they're right.", "quantities": [{"quantity": "energy at the step's foot, from the terrace, in eV", "methods_and_checks": ["Plane-wave PAW in the DFT code. Sites and paths were searched on a learned potential that was corrected to each member's first method, and were converged in every semilocal one, while any hybrid's values are single points. The steps lie only four to six rows apart, and wider terraces weren't tried. That, the slab's thinness and its k-mesh can each move a small value by a large part of itself. It is negative where the step's foot binds the adatom more strongly than the terrace does. It wasn't checked against measurements."], "members": [{"member": "a B step (with a triangular microfacet) of Ti(0001)", "note": "Its own record lists a doubt, and the adatom is only metastable on the surface.", "PBEsol": -0.714, "r²SCAN+rVV10": -0.365, "RPBE": -0.32}, {"member": "an A step (with a square microfacet) of Ti(0001)", "note": "Its own record lists a doubt, and the adatom is only metastable on the surface.", "PBEsol": -0.479, "r²SCAN+rVV10": -0.429, "RPBE": -0.394}], "agreement": {"margin": 0.02, "all methods": {"on_each_member's_sign": {"agree": 2, "disagree": 0}, "on_each_pair's_order": {"agree": 0, "disagree": 1}}, "r²SCAN+rVV10 against PBEsol": {"on_each_member's_sign": {"agree": 2, "disagree": 0}, "on_each_pair's_order": {"agree": 0, "disagree": 1}, "mean_difference": 0.199, "mean_absolute_difference_as_percent_of_the_mean_size": 33.4, "mean_absolute_difference_in_changes_between_members_as_percent_of_their_mean_size": 127.2}, "RPBE against PBEsol": {"on_each_member's_sign": {"agree": 2, "disagree": 0}, "on_each_pair's_order": {"agree": 0, "disagree": 1}, "mean_difference": 0.239, "mean_absolute_difference_as_percent_of_the_mean_size": 40.2, "mean_absolute_difference_in_changes_between_members_as_percent_of_their_mean_size": 131.5}}}, {"quantity": "adsorption energy at the step's foot, in eV", "methods_and_checks": ["Plane-wave PAW in the DFT code. Sites and paths were searched on a learned potential that was corrected to each member's first method, and were converged in every semilocal one, while any hybrid's values are single points. The steps lie only four to six rows apart, and wider terraces weren't tried. That, the slab's thinness and its k-mesh can each move a small value by a large part of itself. An adsorption energy is from the clean slab and the free atom, and is negative where the atom binds. Against 26 measured adsorption energies of metal atoms, nearly all on metals, r²SCAN+rVV10's median error is 26% (0.53 eV; always guessing the measured median gives 15%), and it binds too strongly in 21. That misses our mark of 10%."], "members": [{"member": "a B step (with a triangular microfacet) of Ti(0001)", "note": "Its own record lists a doubt, and the adatom is only metastable on the surface.", "PBEsol": -4.062, "r²SCAN+rVV10": -3.276, "RPBE": -2.964}, {"member": "an A step (with a square microfacet) of Ti(0001)", "note": "Its own record lists a doubt, and the adatom is only metastable on the surface.", "PBEsol": -3.83, "r²SCAN+rVV10": -3.332, "RPBE": -3.015}], "agreement": {"margin": 0.02, "all methods": {"on_each_member's_sign": {"agree": 2, "disagree": 0}, "on_each_pair's_order": {"agree": 0, "disagree": 1}}, "r²SCAN+rVV10 against PBEsol": {"on_each_member's_sign": {"agree": 2, "disagree": 0}, "on_each_pair's_order": {"agree": 0, "disagree": 1}, "mean_difference": 0.642, "mean_absolute_difference_as_percent_of_the_mean_size": 16.3, "mean_absolute_difference_in_changes_between_members_as_percent_of_their_mean_size": 124.1}, "RPBE against PBEsol": {"on_each_member's_sign": {"agree": 2, "disagree": 0}, "on_each_pair's_order": {"agree": 0, "disagree": 1}, "mean_difference": 0.957, "mean_absolute_difference_as_percent_of_the_mean_size": 24.2, "mean_absolute_difference_in_changes_between_members_as_percent_of_their_mean_size": 122.0}}}]}